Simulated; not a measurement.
{"formula": "C6H10N4O6", "space_group": "C2/c", "property": "spin–orbit splittings at the band edges", "method": {"name": "r²SCAN with spin–orbit coupling", "program": "dft", "known_error": "In our tests on 11 semiconductors with no atom heavier than tellurium, r²SCAN's split-off energies were typically 5% under the measured ones (in Carrier and Wei, arXiv:cond-mat/0403409), while its gaps are usually too narrow, and its spin splittings have had only one test against measurement (Sakano et al., arXiv:1205.3005)."}, "notes": ["The bands, and so the gap, were made self-consistent with spin–orbit coupling, with no atom moved.", "The crystal has an inversion, which with time reversal keeps every level twofold, so no band's spins are split.", "Coordinates of k are in the reciprocal axes of the conventional cell.", "The remaining notes are on the crystal's structure and ground state.", "In a crystal of molecules, the gap in r²SCAN+rVV10 was typically 35 to 45% narrower than by G₀W₀ in our tests."], "values": {"r²SCAN_gap_without_the_coupling_eV": 4.08, "r²SCAN_gap_with_the_coupling_eV": 4.08, "valence_top_at": "near k = (0.92, 0, −0.42)", "conduction_bottom_at": "near k = (0.5, 0, −0.58)", "valence_spin_splitting_meV": 0, "valence_spin_splitting_coefficient_α_eV_Å": 0, "conduction_spin_splitting_meV": 0, "conduction_spin_splitting_coefficient_α_eV_Å": 0}, "structure": {"cell": {"a": 15.716, "b": 9.587, "c": 7.029, "beta": 114.22}, "sites": [["C", "4e", 0, 0.0396, 0.25], ["C", "4e", 0, 0.3301, 0.25], ["C", "8f", 0.0666, 0.2557, 0.4114], ["C", "8f", 0.0683, 0.1112, 0.4133], ["H", "4e", 0, 0.443, 0.25], ["H", "4e", 0, 0.9267, 0.25], ["H", "8f", 0.1217, 0.0552, 0.54], ["H", "8f", 0.1198, 0.34, 0.7118], ["H", "8f", 0.1423, 0.4337, 0.5387], ["H", "8f", 0.2006, 0.2817, 0.6336], ["O", "8f", 0.1119, 0.388, 0.9427], ["O", "8f", 0.1732, 0.1825, 0.0343], ["O", "8f", 0.2091, 0.3497, 0.2627], ["N", "8f", 0.1367, 0.3322, 0.5829], ["N", "8f", 0.1652, 0.3045, 0.081]], "relaxed_in": "r²SCAN+rVV10", "starting_structure": "a measured one from the Crystallography Open Database"}, "ground_state": {"method": "r²SCAN+rVV10", "program": "dft", "energy_above_hull_meV_per_atom": 442, "magnetic_order": "none"}, "notes_on_the_results": {"notes": ["Without the coupling, neither edge is a threefold level that lies clear of the other bands, so no split-off energy is given."]}, "run_times": {"this_property": ["r²SCAN single point, 2 runs (52 atoms): 6 s (24 k-points) and 14 s (80 k-points) on 16 vCPUs (AMD EPYC).", "r²SCAN single point with band energies, 3 runs (52 atoms, 24 k-points): from 9 s (bands at 17 k-points) to 18 s (bands at 72 k-points) on 16 vCPUs, summing to 41 s.", "r²SCAN+SOC single point with band energies (52 atoms, 24 k-points, with a search for the band edges over many further k-points): 28 s on 16 vCPUs (AMD EPYC).", "Together these used 24 vCPU-minutes."]}}